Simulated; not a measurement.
{"material": "amorphous Ta₀.₇Y₀.₃O₂.₂ on Ge", "family": "amorphous insulators on silicon, germanium and other cubic channels", "design": {"channel": "Ge", "host": "Ta", "guest": "Y", "share": 0.3, "nitrogen": 0}, "what": "one periodic stack of amorphous Ta₀.₇Y₀.₃O₂.₂ and Ge(001), with two interfaces", "formula": "Ta28Y12Ge88O104", "method": "A stack is periodic, with two abrupt interfaces on Ge(001), and has no native oxide, interlayer, hydrogen or fixed charge. The insulator has just enough extra anions to take the electrons of the faces' cut bonds. The insulator was melted and quenched between the faces by the learned potential PET-MAD, with every mass set to 25 u, under restraints that keep the channel whole, its back bonds free of anions, the anions apart and the film unpolarised. Then r²SCAN relaxed it for up to about eight steps at one k-point, with the channel's inner planes held, and lined up the two sides by the potentials at their atoms. The insulator's edges are medians over 6 cells of the glass alone, which PET-MAD quenched and r²SCAN relaxed. They are from PBE0 with 1/ε∞ of exact exchange, in one snapshot of PET-MAD's zero-point and 300 K vibrations. The channel's edges are HSE06's at r²SCAN's lattice, with the valence edge raised as spin–orbit coupling raises r²SCAN's. The code is our DFT code, but for the channel's lattice and spin–orbit shift and the glass's ε∞, which are VASP's.", "check_against_measurements": {"summary": "This method failed its check, against internal photoemission from one group on 12 channels and photoemission from seven groups on silicon. Between channels, a change in the insulator's conduction edge over the channel's valence edge was 0.68 eV off (root mean square), where 0.5 was allowed and predicting no change gives 0.70. A change of insulator was 0.69 eV off for electrons, against 0.64, and 0.87 for holes, against 0.92. Without silica, both were about twice as far off as predicting no change. Against internal photoemission, the conduction edges of insulators other than silica lay 0.5 eV too low on silicon, on average, and 0.5 eV too high on germanium. Barriers for holes were 0.7 eV too high on average, and Al₂O₃'s and HfO₂'s on silicon 0.9 to 2.3 eV too high. Nine of the alloy channels weren't compared, SiGe among them. The channel's gap, which the barrier for electrons subtracts, is unchecked, as are the density, the permittivity and the bonds.", "properties": {}}, "caveats": ["The potential feels no long-range field, and it sets where the ions near the interface end up, and so the interface's dipole. Melting eight pairs again in r²SCAN moved their mean barriers by up to 0.7 eV, and the standard errors leave that out.", "A stack has a gap if r²SCAN gives it over 0.3 eV at its one k-point. The others are averaged in, and the mean is unsound if they are the majority.", "By our own rule, a cell is partly crystallised if its cations' strongest Bragg peak is over half a perfect crystal's. Glassy ones have 0.15 to 0.4 of it, and some lie between.", "The hybrid's gaps of these glasses can miss those of real films by about 2 eV either way. Silica's is 9.9 eV against a measured 8.9 (Afanas'ev and Stesmans, 2000)."], "this_stack": {"electron_barrier_ev": 2.084, "hole_barrier_ev": 3.148, "r2scan_gap_at_one_k_point_ev": 0.402}, "mean_of_all_stacks": {"electron_barrier_ev": 1.886, "hole_barrier_ev": 3.35, "percent_with_a_gap": 100.0}, "partly_crystallised": false, "strongest_bragg_peak_of_the_cations": 0.199, "mean_atom_of_the_channel_faces": {"bonds_to_insulator_anions": 2.062, "bonds_to_insulator_cations": 0.0, "bonds_along_the_face": 0.0, "share_with_under_four_bonds": 0.062}, "largest_force_left_ev_angstrom": 0.191, "quench_ps": 13.8, "structure_from_learned_potential": {"lattice_angstrom": [[11.361, 0.0, 0.0], [0.0, 11.361, 0.0], [0.0, 0.0, 33.895]], "sites_fractional": [["Ge", 0.9818, 0.9803, 0.4141], ["Ge", 0.293, 0.2908, 0.4414], ["Ge", 0.0205, 0.5216, 0.4213], ["Ge", 0.2379, 0.7194, 0.4256], ["Ge", 0.5219, 0.0282, 0.4201], ["Ge", 0.7288, 0.2289, 0.4161], ["Ge", 0.5168, 0.5024, 0.4352], ["Ge", 0.7774, 0.7764, 0.4348], ["Ge", 0.1416, 0.371, 0.3838], ["Ge", 0.3738, 0.1459, 0.3823], ["Ge", 0.1367, 0.8693, 0.3794], ["Ge", 0.3838, 0.6132, 0.3812], ["Ge", 0.6201, 0.3843, 0.3784], ["Ge", 0.8705, 0.1223, 0.3741], ["Ge", 0.6315, 0.8746, 0.3813], ["Ge", 0.8757, 0.6367, 0.3803], ["Ge", 0.006, 0.2552, 0.3382], ["Ge", 0.2571, 0.0065, 0.3387], ["Ge", 0.0037, 0.7518, 0.3363], ["Ge", 0.2503, 0.5005, 0.3371], ["Ge", 0.5001, 0.2541, 0.3361], ["Ge", 0.747, 0.9948, 0.3347], ["Ge", 0.5008, 0.7498, 0.3389], ["Ge", 0.7541, 0.5053, 0.3376], ["Ge", 0.125, 0.125, 0.2933], ["Ge", 0.375, 0.375, 0.2933], ["Ge", 0.125, 0.625, 0.2933], ["Ge", 0.375, 0.875, 0.2933], ["Ge", 0.625, 0.125, 0.2933], ["Ge", 0.875, 0.375, 0.2933], ["Ge", 0.625, 0.625, 0.2933], ["Ge", 0.875, 0.875, 0.2933], ["Ge", 0.0, 0.0, 0.2514], ["Ge", 0.25, 0.25, 0.2514], ["Ge", 0.0, 0.5, 0.2514], ["Ge", 0.25, 0.75, 0.2514], ["Ge", 0.5, 0.0, 0.2514], ["Ge", 0.75, 0.25, 0.2514], ["Ge", 0.5, 0.5, 0.2514], ["Ge", 0.75, 0.75, 0.2514], ["Ge", 0.125, 0.375, 0.2095], ["Ge", 0.375, 0.125, 0.2095], ["Ge", 0.125, 0.875, 0.2095], ["Ge", 0.375, 0.625, 0.2095], ["Ge", 0.625, 0.375, 0.2095], ["Ge", 0.875, 0.125, 0.2095], ["Ge", 0.625, 0.875, 0.2095], ["Ge", 0.875, 0.625, 0.2095], ["Ge", 0.0, 0.25, 0.1676], ["Ge", 0.25, 0.0, 0.1676], ["Ge", 0.0, 0.75, 0.1676], ["Ge", 0.25, 0.5, 0.1676], ["Ge", 0.5, 0.25, 0.1676], ["Ge", 0.75, 0.0, 0.1676], ["Ge", 0.5, 0.75, 0.1676], ["Ge", 0.75, 0.5, 0.1676], ["Ge", 0.125, 0.125, 0.1257], ["Ge", 0.375, 0.375, 0.1257], ["Ge", 0.125, 0.625, 0.1257], ["Ge", 0.375, 0.875, 0.1257], ["Ge", 0.625, 0.125, 0.1257], ["Ge", 0.875, 0.375, 0.1257], ["Ge", 0.625, 0.625, 0.1257], ["Ge", 0.875, 0.875, 0.1257], ["Ge", 0.0034, 0.9993, 0.0817], ["Ge", 0.2467, 0.2497, 0.0838], ["Ge", 0.0024, 0.4999, 0.0829], ["Ge", 0.2535, 0.7486, 0.0817], ["Ge", 0.5003, 0.0015, 0.0849], ["Ge", 0.7568, 0.2409, 0.0849], ["Ge", 0.4994, 0.5072, 0.0851], ["Ge", 0.7491, 0.7484, 0.0838], ["Ge", 0.1296, 0.3767, 0.0405], ["Ge", 0.3723, 0.1221, 0.0443], ["Ge", 0.1311, 0.8756, 0.0396], ["Ge", 0.3899, 0.6345, 0.039], ["Ge", 0.6278, 0.3731, 0.0512], ["Ge", 0.8793, 0.1241, 0.0385], ["Ge", 0.6255, 0.8793, 0.044], ["Ge", 0.8737, 0.6232, 0.0422], ["Ge", 0.9834, 0.273, 0.9983], ["Ge", 0.2717, 0.9899, 0.9983], ["Ge", 0.985, 0.7629, 0.0019], ["Ge", 0.2895, 0.4778, 0.0039], ["Ge", 0.4913, 0.2674, 0.0112], ["Ge", 0.7683, 0.9724, 0.0003], ["Ge", 0.493, 0.7895, 0.9959], ["Ge", 0.7592, 0.4721, 0.0074], ["O", 0.4684, 0.197, 0.8241], ["Ta", 0.7629, 0.7191, 0.5211], ["Y", 0.3159, 0.3281, 0.8071], ["Y", 0.0093, 0.6967, 0.5982], ["O", 0.0815, 0.1584, 0.8739], ["O", 0.5117, 0.6426, 0.4565], ["O", 0.0685, 0.2407, 0.7245], ["Ta", 0.78, 0.4486, 0.5814], ["Ta", 0.1698, 0.1903, 0.9194], ["O", 0.8713, 0.8033, 0.8146], ["O", 0.1563, 0.5538, 0.6138], ["O", 0.3814, 0.6802, 0.654], ["O", 0.3997, 0.4059, 0.4506], ["O", 0.5093, 0.5461, 0.7315], ["Ta", 0.528, 0.5982, 0.8419], ["Y", 0.7554, 0.1533, 0.5578], ["Ta", 0.7959, 0.4371, 0.4834], ["O", 0.0211, 0.3942, 0.8707], ["O", 0.5654, 0.2229, 0.8877], ["Ta", 0.0421, 0.0495, 0.5065], ["O", 0.1683, 0.6419, 0.8083], ["O", 0.4652, 0.9589, 0.4609], ["Y", 0.2444, 0.8064, 0.8368], ["O", 0.2861, 0.7696, 0.4735], ["O", 0.8033, 0.679, 0.9292], ["O", 0.6751, 0.9096, 0.8665], ["O", 0.9001, 0.8771, 0.4433], ["O", 0.8764, 0.8674, 0.9883], ["Y", 0.7481, 0.2239, 0.6657], ["Ta", 0.5911, 0.3201, 0.8378], ["O", 0.2153, 0.0742, 0.9588], ["Y", 0.4981, 0.7995, 0.4907], ["O", 0.1146, 0.9037, 0.5141], ["Ta", 0.2602, 0.5242, 0.5728], ["O", 0.4659, 0.4452, 0.8266], ["O", 0.9211, 0.506, 0.6013], ["Ta", 0.4347, 0.0777, 0.8644], ["O", 0.2804, 0.6511, 0.7311], ["O", 0.1691, 0.8027, 0.5831], ["O", 0.152, 0.6136, 0.8904], ["O", 0.191, 0.6209, 0.5326], ["O", 0.2318, 0.4413, 0.8516], ["O", 0.9221, 0.8982, 0.7085], ["O", 0.799, 0.463, 0.7494], ["Ta", 0.2289, 0.7865, 0.5293], ["O", 0.8072, 0.2878, 0.4566], ["O", 0.379, 0.888, 0.9806], ["Ta", 0.0842, 0.1645, 0.6733], ["O", 0.702, 0.8323, 0.482], ["O", 0.6339, 0.3505, 0.6954], ["O", 0.2684, 0.3655, 0.5651], ["O", 0.5181, 0.0141, 0.9085], ["O", 0.3781, 0.8245, 0.5436], ["Ta", 0.4303, 0.6761, 0.7044], ["Ta", 0.2697, 0.5032, 0.9051], ["O", 0.3102, 0.1435, 0.8896], ["O", 0.745, 0.2842, 0.8354], ["O", 0.2481, 0.5463, 0.9602], ["O", 0.3967, 0.3708, 0.9886], ["O", 0.0308, 0.2309, 0.9508], ["Ta", 0.7216, 0.531, 0.9137], ["O", 0.998, 0.8665, 0.6361], ["O", 0.6415, 0.4535, 0.4667], ["O", 0.8014, 0.6463, 0.4683], ["Ta", 0.155, 0.5699, 0.7566], ["O", 0.5967, 0.672, 0.6736], ["O", 0.7433, 0.749, 0.7342], ["O", 0.6347, 0.6798, 0.8832], ["O", 0.8949, 0.0609, 0.5276], ["O", 0.0219, 0.6973, 0.7453], ["O", 0.8337, 0.4258, 0.9088], ["Y", 0.2016, 0.9319, 0.6341], ["O", 0.7255, 0.988, 0.6953], ["O", 0.1767, 0.8196, 0.6866], ["O", 0.4142, 0.5633, 0.895], ["O", 0.632, 0.1277, 0.4399], ["O", 0.9876, 0.6492, 0.6628], ["O", 0.9477, 0.6301, 0.8625], ["Ta", 0.6345, 0.4362, 0.7395], ["O", 0.7665, 0.2965, 0.6054], ["O", 0.5861, 0.0693, 0.5636], ["O", 0.8839, 0.766, 0.5536], ["O", 0.5911, 0.3325, 0.7785], ["Ta", 0.9929, 0.7463, 0.9014], ["O", 0.9768, 0.2648, 0.7948], ["O", 0.583, 0.7721, 0.9536], ["O", 0.4177, 0.7039, 0.8275], ["O", 0.7493, 0.9945, 0.7823], ["O", 0.7652, 0.8136, 0.648], ["O", 0.3427, 0.0581, 0.607], ["O", 0.4992, 0.823, 0.7183], ["Ta", 0.5114, 0.036, 0.611], ["O", 0.088, 0.0843, 0.6197], ["Ta", 0.0694, 0.5212, 0.8439], ["Ta", 0.8058, 0.9379, 0.8319], ["Ta", 0.0725, 0.0975, 0.8131], ["Ta", 0.7004, 0.8104, 0.9137], ["O", 0.6207, 0.4548, 0.8758], ["Ta", 0.9494, 0.3399, 0.7456], ["Y", 0.0286, 0.4551, 0.6569], ["O", 0.113, 0.8367, 0.8853], ["O", 0.7852, 0.3393, 0.5315], ["Y", 0.8376, 0.6416, 0.7803], ["O", 0.7992, 0.0524, 0.6126], ["O", 0.9859, 0.0438, 0.7658], ["O", 0.9966, 0.5019, 0.7927], ["O", 0.7847, 0.1696, 0.9184], ["O", 0.408, 0.5763, 0.5812], ["O", 0.1344, 0.9512, 0.817], ["O", 0.8675, 0.8597, 0.8961], ["Ta", 0.6343, 0.1271, 0.9282], ["O", 0.6195, 0.7333, 0.5472], ["O", 0.3778, 0.9467, 0.8421], ["Y", 0.5393, 0.6888, 0.6087], ["O", 0.7848, 0.5493, 0.5323], ["O", 0.0515, 0.4735, 0.7223], ["O", 0.5808, 0.1957, 0.975], ["O", 0.1343, 0.1554, 0.532], ["O", 0.0324, 0.7161, 0.9553], ["O", 0.8689, 0.375, 0.9901], ["O", 0.668, 0.5027, 0.9656], ["O", 0.8178, 0.205, 0.7387], ["Y", 0.2139, 0.1988, 0.5884], ["Ta", 0.8463, 0.0434, 0.7383], ["O", 0.2103, 0.1748, 0.8041], ["O", 0.2425, 0.437, 0.7648], ["O", 0.703, 0.9718, 0.9511], ["O", 0.144, 0.2963, 0.6439], ["O", 0.1223, 0.6251, 0.4422], ["O", 0.0445, 0.0751, 0.4518], ["O", 0.2376, 0.339, 0.9233], ["O", 0.654, 0.5982, 0.8054], ["O", 0.9071, 0.0623, 0.8432], ["Ta", 0.0274, 0.7737, 0.6964], ["Y", 0.8948, 0.2553, 0.8731], ["O", 0.5737, 0.1405, 0.6453], ["Ta", 0.8586, 0.951, 0.6495], ["O", 0.6644, 0.5342, 0.6039], ["O", 0.953, 0.4682, 0.4658], ["O", 0.9003, 0.3405, 0.6841], ["Ta", 0.6579, 0.8135, 0.6945], ["O", 0.1989, 0.0632, 0.6861], ["O", 0.5393, 0.8846, 0.6308], ["O", 0.9187, 0.0967, 0.6796]]}, "structure_after_r2scan": {"lattice_angstrom": [[11.361, 0.0, 0.0], [0.0, 11.361, 0.0], [0.0, 0.0, 33.895]], "sites_fractional": [["Ge", 0.9761, 0.9957, 0.4117], ["Ge", 0.2907, 0.2947, 0.4428], ["Ge", 0.0067, 0.5247, 0.4175], ["Ge", 0.2244, 0.7239, 0.4235], ["Ge", 0.5085, 0.0271, 0.4155], ["Ge", 0.7188, 0.2265, 0.4122], ["Ge", 0.5088, 0.5127, 0.4297], ["Ge", 0.7606, 0.8043, 0.4365], ["Ge", 0.1356, 0.3699, 0.3822], ["Ge", 0.3612, 0.1501, 0.3793], ["Ge", 0.1277, 0.875, 0.3794], ["Ge", 0.3739, 0.6193, 0.3807], ["Ge", 0.6154, 0.3866, 0.3767], ["Ge", 0.8661, 0.1284, 0.3709], ["Ge", 0.6267, 0.874, 0.3787], ["Ge", 0.8633, 0.6412, 0.3778], ["Ge", 0.0053, 0.2566, 0.3362], ["Ge", 0.2535, 0.0049, 0.3374], ["Ge", 0.0007, 0.7511, 0.3361], ["Ge", 0.2479, 0.4992, 0.3369], ["Ge", 0.4981, 0.2527, 0.3354], ["Ge", 0.7459, 0.9944, 0.3337], ["Ge", 0.4967, 0.7467, 0.3375], ["Ge", 0.7521, 0.5027, 0.3358], ["Ge", 0.125, 0.125, 0.2933], ["Ge", 0.375, 0.375, 0.2933], ["Ge", 0.125, 0.625, 0.2933], ["Ge", 0.375, 0.875, 0.2933], ["Ge", 0.625, 0.125, 0.2933], ["Ge", 0.875, 0.375, 0.2933], ["Ge", 0.625, 0.625, 0.2933], ["Ge", 0.875, 0.875, 0.2933], ["Ge", 0.0, 0.0, 0.2514], ["Ge", 0.25, 0.25, 0.2514], ["Ge", 0.0, 0.5, 0.2514], ["Ge", 0.25, 0.75, 0.2514], ["Ge", 0.5, 0.0, 0.2514], ["Ge", 0.75, 0.25, 0.2514], ["Ge", 0.5, 0.5, 0.2514], ["Ge", 0.75, 0.75, 0.2514], ["Ge", 0.125, 0.375, 0.2095], ["Ge", 0.375, 0.125, 0.2095], ["Ge", 0.125, 0.875, 0.2095], ["Ge", 0.375, 0.625, 0.2095], ["Ge", 0.625, 0.375, 0.2095], ["Ge", 0.875, 0.125, 0.2095], ["Ge", 0.625, 0.875, 0.2095], ["Ge", 0.875, 0.625, 0.2095], ["Ge", 0.0, 0.25, 0.1676], ["Ge", 0.25, 0.0, 0.1676], ["Ge", 0.0, 0.75, 0.1676], ["Ge", 0.25, 0.5, 0.1676], ["Ge", 0.5, 0.25, 0.1676], ["Ge", 0.75, 0.0, 0.1676], ["Ge", 0.5, 0.75, 0.1676], ["Ge", 0.75, 0.5, 0.1676], ["Ge", 0.125, 0.125, 0.1257], ["Ge", 0.375, 0.375, 0.1257], ["Ge", 0.125, 0.625, 0.1257], ["Ge", 0.375, 0.875, 0.1257], ["Ge", 0.625, 0.125, 0.1257], ["Ge", 0.875, 0.375, 0.1257], ["Ge", 0.625, 0.625, 0.1257], ["Ge", 0.875, 0.875, 0.1257], ["Ge", 0.0018, 0.9987, 0.0814], ["Ge", 0.2462, 0.2486, 0.0836], ["Ge", 0.0021, 0.4985, 0.0824], ["Ge", 0.2536, 0.7473, 0.0819], ["Ge", 0.5016, 0.9996, 0.0845], ["Ge", 0.7566, 0.2402, 0.0846], ["Ge", 0.5, 0.5064, 0.0848], ["Ge", 0.7493, 0.7465, 0.0835], ["Ge", 0.1265, 0.3723, 0.039], ["Ge", 0.3716, 0.1196, 0.0438], ["Ge", 0.1278, 0.8708, 0.0392], ["Ge", 0.3855, 0.6292, 0.0379], ["Ge", 0.626, 0.3704, 0.0499], ["Ge", 0.8752, 0.1209, 0.0367], ["Ge", 0.6232, 0.8731, 0.0423], ["Ge", 0.87, 0.6189, 0.0407], ["Ge", 0.979, 0.2703, 0.9966], ["Ge", 0.269, 0.9848, 0.999], ["Ge", 0.982, 0.7577, 0.001], ["Ge", 0.2858, 0.4721, 0.0024], ["Ge", 0.4881, 0.2653, 0.0102], ["Ge", 0.7685, 0.9633, 0.9988], ["Ge", 0.4857, 0.7842, 0.9949], ["Ge", 0.758, 0.4658, 0.0054], ["O", 0.4602, 0.1755, 0.8224], ["Ta", 0.7408, 0.7204, 0.5186], ["Y", 0.307, 0.3105, 0.8032], ["Y", 0.9828, 0.7076, 0.5972], ["O", 0.0755, 0.1443, 0.8732], ["O", 0.5068, 0.6465, 0.4558], ["O", 0.0351, 0.2474, 0.7235], ["Ta", 0.758, 0.4519, 0.5774], ["Ta", 0.1659, 0.1777, 0.9188], ["O", 0.856, 0.7926, 0.8132], ["O", 0.13, 0.5692, 0.612], ["O", 0.3689, 0.6482, 0.6521], ["O", 0.4008, 0.4061, 0.4456], ["O", 0.4902, 0.5306, 0.7303], ["Ta", 0.5201, 0.5775, 0.8391], ["Y", 0.7289, 0.1512, 0.5566], ["Ta", 0.7857, 0.4233, 0.4806], ["O", 0.0226, 0.3897, 0.8732], ["O", 0.5549, 0.2053, 0.886], ["Ta", 0.019, 0.0653, 0.5035], ["O", 0.1573, 0.6329, 0.8055], ["O", 0.4473, 0.9539, 0.4545], ["Y", 0.2354, 0.7856, 0.8397], ["O", 0.2671, 0.7703, 0.4719], ["O", 0.7872, 0.678, 0.9265], ["O", 0.6552, 0.9002, 0.8627], ["O", 0.8828, 0.9034, 0.4403], ["O", 0.8807, 0.8665, 0.9838], ["Y", 0.722, 0.2292, 0.6607], ["Ta", 0.5827, 0.2998, 0.8367], ["O", 0.2101, 0.0654, 0.9585], ["Y", 0.4737, 0.8029, 0.4901], ["O", 0.0915, 0.9174, 0.5079], ["Ta", 0.2334, 0.5429, 0.5701], ["O", 0.4565, 0.4242, 0.8247], ["O", 0.8966, 0.5117, 0.5984], ["Ta", 0.4293, 0.0573, 0.8639], ["O", 0.26, 0.6354, 0.7262], ["O", 0.1373, 0.8206, 0.5802], ["O", 0.1678, 0.6087, 0.8855], ["O", 0.1576, 0.6357, 0.5309], ["O", 0.2295, 0.4283, 0.8487], ["O", 0.9038, 0.8996, 0.7092], ["O", 0.7957, 0.4507, 0.7514], ["Ta", 0.2005, 0.8028, 0.5272], ["O", 0.7955, 0.2747, 0.4549], ["O", 0.3729, 0.8829, 0.9791], ["Ta", 0.038, 0.1881, 0.6666], ["O", 0.6771, 0.845, 0.4815], ["O", 0.6364, 0.3611, 0.6969], ["O", 0.2412, 0.385, 0.5604], ["O", 0.5123, 0.0002, 0.9093], ["O", 0.3476, 0.8506, 0.5395], ["Ta", 0.4162, 0.6584, 0.7025], ["Ta", 0.2728, 0.4878, 0.9032], ["O", 0.2996, 0.1187, 0.887], ["O", 0.7373, 0.267, 0.8342], ["O", 0.2437, 0.5323, 0.9569], ["O", 0.3939, 0.3665, 0.9861], ["O", 0.0275, 0.2274, 0.9488], ["Ta", 0.7098, 0.524, 0.9114], ["O", 0.9666, 0.8771, 0.6354], ["O", 0.6455, 0.4625, 0.4582], ["O", 0.8038, 0.6785, 0.4651], ["Ta", 0.1389, 0.5583, 0.7542], ["O", 0.5806, 0.6686, 0.6728], ["O", 0.7335, 0.7273, 0.7346], ["O", 0.6276, 0.667, 0.8778], ["O", 0.8699, 0.0703, 0.5234], ["O", 0.0107, 0.6944, 0.7439], ["O", 0.826, 0.4258, 0.9036], ["Y", 0.1632, 0.9535, 0.633], ["O", 0.702, 0.9751, 0.6999], ["O", 0.1562, 0.818, 0.6804], ["O", 0.4191, 0.542, 0.893], ["O", 0.6205, 0.1237, 0.4338], ["O", 0.958, 0.6575, 0.6619], ["O", 0.9511, 0.625, 0.8634], ["Ta", 0.6253, 0.4349, 0.7439], ["O", 0.7233, 0.3021, 0.6009], ["O", 0.5545, 0.0756, 0.5607], ["O", 0.8554, 0.7688, 0.5529], ["O", 0.5815, 0.3146, 0.7768], ["Ta", 0.9721, 0.7451, 0.9018], ["O", 0.9724, 0.2564, 0.803], ["O", 0.5647, 0.7625, 0.9495], ["O", 0.407, 0.6802, 0.8256], ["O", 0.7386, 0.9901, 0.7827], ["O", 0.73, 0.8168, 0.6482], ["O", 0.3098, 0.0745, 0.6054], ["O", 0.4807, 0.8078, 0.7194], ["Ta", 0.4774, 0.0407, 0.6075], ["O", 0.0494, 0.1106, 0.6146], ["Ta", 0.072, 0.5129, 0.8446], ["Ta", 0.7951, 0.928, 0.8319], ["Ta", 0.0667, 0.077, 0.8147], ["Ta", 0.6804, 0.805, 0.9108], ["O", 0.6154, 0.44, 0.8725], ["Ta", 0.9379, 0.3326, 0.7559], ["Y", 0.0103, 0.4652, 0.6543], ["O", 0.0956, 0.8297, 0.8858], ["O", 0.7723, 0.3351, 0.5298], ["Y", 0.837, 0.6309, 0.7788], ["O", 0.7704, 0.0538, 0.6124], ["O", 0.9736, 0.0396, 0.767], ["O", 0.9887, 0.4894, 0.7939], ["O", 0.7755, 0.1605, 0.9151], ["O", 0.3802, 0.6032, 0.5731], ["O", 0.1286, 0.9309, 0.8166], ["O", 0.8473, 0.8579, 0.8924], ["Ta", 0.628, 0.1161, 0.9283], ["O", 0.5945, 0.7338, 0.5434], ["O", 0.374, 0.9233, 0.8426], ["Y", 0.5181, 0.6914, 0.6072], ["O", 0.7642, 0.5487, 0.5261], ["O", 0.0253, 0.4723, 0.7211], ["O", 0.5771, 0.1939, 0.9733], ["O", 0.1086, 0.17, 0.5303], ["O", 0.0208, 0.7031, 0.9538], ["O", 0.8676, 0.3736, 0.9851], ["O", 0.6638, 0.4939, 0.9636], ["O", 0.8122, 0.2111, 0.7427], ["Y", 0.1892, 0.2199, 0.5864], ["Ta", 0.8342, 0.0453, 0.7392], ["O", 0.1986, 0.1587, 0.801], ["O", 0.2206, 0.4218, 0.7635], ["O", 0.697, 0.9601, 0.9498], ["O", 0.134, 0.3102, 0.6437], ["O", 0.1093, 0.6259, 0.4372], ["O", 0.0326, 0.0945, 0.449], ["O", 0.2432, 0.3214, 0.9197], ["O", 0.6383, 0.5675, 0.7981], ["O", 0.8992, 0.0505, 0.8428], ["Ta", 0.0095, 0.7767, 0.6957], ["Y", 0.8932, 0.2489, 0.8724], ["O", 0.5492, 0.1355, 0.6435], ["Ta", 0.8245, 0.9531, 0.6509], ["O", 0.6409, 0.5401, 0.5973], ["O", 0.9349, 0.4699, 0.461], ["O", 0.9021, 0.3112, 0.6598], ["Ta", 0.6411, 0.8033, 0.6991], ["O", 0.1382, 0.0697, 0.6832], ["O", 0.4942, 0.885, 0.6222], ["O", 0.8774, 0.0975, 0.6807]]}, "definitions": "The barrier for holes is the channel's valence edge less the insulator's, and that for electrons is the insulator's conduction edge less the channel's. By our own rule, the glass's valence edge passes over one filled level for every 20 anions, which in oxides usually puts it 0.2 to 0.7 eV under the highest, and with nitrogen can put it further. Its conduction edge passes over up to as many empty levels that are spread over fewer than ten atoms.", "run_times": ["r²SCAN and HSE06 on the channel's crystal in our DFT code (8 atoms): 44 s on 16 vCPUs (Intel Xeon).", "melt, quench and vibrations of the glass with PET-MAD, 6 runs (96 atoms): 1,650 to 1,811 s each on 4 vCPUs (AMD EPYC).", "r²SCAN relaxation of the glass in our DFT code, 6 runs (96 atoms): 253 to 549 s each on 16 vCPUs (AMD EPYC, Intel Xeon).", "levels of the glass in our DFT code, once with HSE06 and twice with dielectric-dependent PBE0, 6 runs (96 atoms): 205 to 773 s each on 16 vCPUs (AMD EPYC, Intel Xeon).", "melt and quench of the insulator on the channel with PET-MAD, 10 runs (232 atoms): 1,030 to 1,178 s each on 16 vCPUs (AMD EPYC).", "r²SCAN relaxation of the stack in our DFT code, 10 runs (232 atoms): 278 to 1,105 s each on 16 vCPUs (AMD EPYC, Intel Xeon)."]}